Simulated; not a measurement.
{"formula": "SrY2O4", "space_group": "Cmcm", "property": "Seebeck coefficient against doping and temperature", "of": {"carriers": "holes"}, "method": {"name": "Boltzmann equation at a constant relaxation time, on r²SCAN's bands with spin–orbit coupling", "program": "The DFT code and BoltzTraP2 26.3.1", "known_error": "In our only tests with gaps over 1 eV in r²SCAN, on three oxides and TiCoSb, whose gaps reach 2.2 eV, it fell short of all 14 measured coefficients, typically by a third. Our checks add no k-points between the lines that a note describes, so a value can occasionally be off by several times what they show, above all where many bands cross near an edge, as in a supercell."}, "notes": ["Each mass is that of one parabolic band with as many holes and the same conductivity or Seebeck coefficient.", "The values without an axis are for grains of all orientations side by side.", "While one sign of carrier conducts, the coefficient depends on how the relaxation time changes with energy, and not on its length. The second set of values has scattering in proportion to the density of states, which in doped crystals missed measurements by more, nearly always falling short, and sometimes had the wrong sign.", "Doping only moves the Fermi level in the static crystal's bands, which is crude at 10²¹ per cm³. Phonon drag and polarons are left out, and whether the crystal can be so doped or so heated isn't calculated.", "The remaining notes are on the crystal's structure and ground state.", "The gap in r²SCAN is typically 20 to 30% too narrow, by our tests."], "caution": "Some of these results are doubtful; see the notes after them.", "values": {"net_doping_per_cm3": [1e+18, 1e+19, 1e+20, 1e+21], "seebeck_coefficient_microvolt_per_K": {"300 K": [708, 510, 313, 128], "600 K": [790, 592, 394, 203], "900 K": [842, 643, 445, 251]}, "seebeck_coefficient_with_scattering_by_density_of_states_microvolt_per_K": {"300 K": [673, 475, 279, 103], "600 K": [751, 552, 354, 162], "900 K": [796, 598, 399, 204]}, "seebeck_coefficient_by_axis_microvolt_per_K": {"a": {"300 K": [772, 574, 375, 178], "600 K": [839, 640, 442, 244], "900 K": [876, 678, 480, 282]}, "b": {"300 K": [734, 536, 339, 162], "600 K": [845, 646, 449, 258], "900 K": [891, 692, 494, 297]}, "c": {"300 K": [698, 500, 303, 116], "600 K": [774, 575, 377, 185], "900 K": [824, 626, 428, 234]}}, "conductivity_over_relaxation_time_1e18_per_ohm_m_s": {"300 K": [0.0094, 0.094, 0.92, 8.0], "600 K": [0.0071, 0.071, 0.71, 6.6], "900 K": [0.0058, 0.058, 0.58, 5.5]}, "conductivity_over_relaxation_time_by_axis_1e18_per_ohm_m_s": {"a": {"300 K": [0.003, 0.03, 0.3, 3.5], "600 K": [0.0036, 0.036, 0.36, 3.7], "900 K": [0.0035, 0.035, 0.35, 3.5]}, "b": {"300 K": [0.0016, 0.016, 0.16, 1.5], "600 K": [0.0017, 0.017, 0.17, 1.8], "900 K": [0.0018, 0.018, 0.18, 1.8]}, "c": {"300 K": [0.024, 0.24, 2.3, 19], "600 K": [0.016, 0.16, 1.6, 14], "900 K": [0.012, 0.12, 1.2, 11]}}, "fermi_level_below_the_valence_band_top_eV": {"300 K": [-0.16, -0.1, -0.04, 0.04], "600 K": [-0.37, -0.25, -0.13, 0.01], "900 K": [-0.6, -0.42, -0.24, -0.05]}, "conductivity_mass_in_electron_masses": {"300 K": [3.0, 3.0, 3.1, 3.5], "600 K": [3.9, 3.9, 4.0, 4.3], "900 K": [4.9, 4.9, 4.9, 5.2]}, "seebeck_mass_in_electron_masses": {"300 K": [5.3, 5.3, 5.2, 4.9], "600 K": [5.0, 5.0, 5.0, 4.9], "900 K": [4.9, 4.9, 4.9, 4.9]}, "highest_power_factor_over_relaxation_time_1e10_W_per_m_K2_s": {"300 K": 14, "600 K": 27, "900 K": 34}, "doping_at_that_power_factor_per_cm3": {"300 K": 6e+20, "600 K": 1e+21, "900 K": 1e+21}, "seebeck_coefficient_at_that_power_factor_microvolt_per_K": {"300 K": 171, "600 K": 203, "900 K": 251}, "gap_of_these_bands_eV": 3.67}, "structure": {"cell": {"a": 3.363, "b": 11.15, "c": 11.096}, "sites": [["Sr", "4c", 0, 0.1128, 0.25], ["Y", "8f", 0, 0.3669, 0.0727], ["O", "4a", 0, 0, 0], ["O", "4c", 0, 0.4545, 0.25], ["O", "8f", 0, 0.2645, 0.6087]], "relaxed_in": "r²SCAN", "starting_structure": "a calculated one from the Alexandria database"}, "ground_state": {"method": "r²SCAN", "program": "dft", "energy_above_hull_meV_per_atom": 32, "magnetic_order": "none"}, "notes_on_the_results": {"notes": ["The bands have a gap of 3.67 eV, against a gap of 3.68 eV without spin–orbit coupling.", "Within 0.3 eV of their top, the valence bands have maxima at Γ (one valley), at a point near k = (0.23, 0, 0.5) (2 valleys, 0.15 eV lower), at Γ (one valley, 0.19 eV lower), at the zone-boundary point k = (0, 1, 0) (one valley, 0.24 eV lower) and further off at other points. Here k is in the reciprocal axes of the conventional cell. Valleys with a barrier of under 15 meV between them count as one. Where two bands cross, the interpolation can make the crossing look like a valley.", "The sums count the calculated bands' states within 1.2 eV of the band edges, with BoltzTraP2's limit on the Fermi function's argument (fd._FD_XMAX) set to 60. For the second set, our script finds the mean squared velocity at each energy in bins of 0.005 meV, on up to eight randomly shifted k-meshes.", "BoltzTraP2 interpolated the bands from 765 k-points that symmetry leaves distinct, and misses further points near the edges by about 1 meV. The crystal's lattice planes lie up to 11.1 Å apart, so each k-point near a band edge was put on a line of 16 across the zone, at right angles to those planes. As a check, the sums were repeated with lines of half as many, and with a Fourier series that is smoother from one line to the next, each time with other random shifts. That changes the given tables of Seebeck coefficients and conductivities by 2% or less, with a coefficient's size taken as at least 86 μV/K and at most 500.", "The highest power factor is sought among the dopings of 10¹⁷ to 10²¹ per cm³ that give the coefficient the carriers' own sign, and leave the Fermi level within 0.5 eV of the gap. At 600 and 900 K it is still rising at one of those limits.", "The remaining notes are on the crystal's structure and ground state.", "The crystal lies 32 meV per atom above another structure of this formula, a measured one (COD 2002282) in space group Pnma."]}, "run_times": {"this_property": ["r²SCAN+SOC single point with band energies, 3 runs (14 atoms, 48 k-points): from 16 s (bands at 50 k-points) to 29 s (bands at 120 k-points) on 16 vCPUs (AMD EPYC), summing to 62 s.", "r²SCAN+SOC single point with band energies, 3 runs (14 atoms, 48 k-points): from 41 s (bands at 201 k-points) to 2.4 min (bands at 200 k-points) on 16 vCPUs (Intel Xeon), summing to 5.0 min.", "BoltzTraP2, band interpolation and Boltzmann transport, 3 runs (14 atoms, 14 bands): from 23 s to 28 s (both of those: 765 irreducible k-points) on 4 vCPUs (AMD EPYC), summing to 77 s.", "BoltzTraP2, band interpolation and search for valleys (14 atoms, 14 bands, 169 irreducible k-points): 3 s on 4 vCPUs (AMD EPYC).", "Together these used 1.7 vCPU-hours."]}}